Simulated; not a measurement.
{"formula": "CaMg2Bi2", "space_group": "P-3m1", "property": "Raman spectrum", "method": {"name": "harmonic modes at Γ, from force constants by displacements in r²SCAN+rVV10, and Born charges and Raman tensors by perturbation theory in r²SCAN, with Placzek's formula for a powder's areas at 532 nm and 300 K, off resonance", "program": "The DFT code, with our own scripts for the modes, their symmetries and their areas", "known_error": "In our tests on 40 insulators, half of 110 measured Raman lines were met within 1.4%, and nine in ten within 7%; the line of largest area was the one that is measured strongest in 8 of 10 crystals (whose spectra we took from memory), and no efficiency was set against a measured one."}, "notes": ["Strongest means of largest area. Widths aren't calculated, and a narrow line may stand taller.", "Only a few kinds of bond are examined in naming a mode's motion, so it may also stretch others.", "The vibrations are calculated without spin–orbit coupling, which can shift them with such heavy atoms.", "The remaining notes are on the crystal's structure and ground state.", "The ground state's two gaps alone don't show whether spin–orbit coupling has inverted the bands.", "Without spin–orbit coupling, the gap in r²SCAN+rVV10 of a compound of Pb, Bi or Po can be far wider than the real one, as it is in PbTe and Bi₂Te₃.", "With spin–orbit coupling a gap in r²SCAN+rVV10 is usually too narrow, unless the bands are inverted, so it needn't be nearer the real one than the gap without."], "caution": "Some of these results are doubtful; see the notes after them.", "structure": {"cell": {"a": 4.735, "c": 7.652}, "sites": [["Ca", "1a", 0, 0, 0], ["Mg", "2d", "1/3", "2/3", 0.3715], ["Bi", "2d", "1/3", "2/3", 0.7591]], "relaxed_in": "r²SCAN+rVV10", "starting_structure": "a measured one from the Crystallography Open Database"}, "values": {"lines_allowed_by_symmetry": 4, "strongest_line_cm-1": 88, "strongest_line_percent_of_area": 56, "strongest_line_efficiency_1e-9_per_cm_per_sr": 3500, "total_efficiency_1e-9_per_cm_per_sr": 6300, "lines": [{"frequency_cm-1": 60, "symmetry": "Eg", "area_percent_of_strongest": 46, "kinetic_energy_and_motion": "Bi 94%"}, {"frequency_cm-1": 88, "symmetry": "A1g", "area_percent_of_strongest": 100, "kinetic_energy_and_motion": "Bi 99%"}, {"frequency_cm-1": 211, "symmetry": "A1g", "area_percent_of_strongest": 32, "kinetic_energy_and_motion": "Mg 99%; stretches Mg–Bi"}, {"frequency_cm-1": 225, "symmetry": "Eg", "area_percent_of_strongest": "<1", "kinetic_energy_and_motion": "Mg 94%; stretches Mg–Bi"}], "optical_modes_by_where_symmetry_allows_them": {"Raman": "2A1g + 2Eg", "infrared": "2A2u + 2Eu"}, "mean_electronic_permittivity": 10.77}, "ground_state": {"method": "r²SCAN+rVV10", "program": "dft", "energy_above_hull_meV_per_atom": 0, "magnetic_order": "none"}, "notes_on_the_results": {"notes": ["In the vibration at 88 cm⁻¹, with the largest move of an atom taken as 0.1 Å, the first-order changes of length include +0.04 to +0.07 Å for Mg–Bi (2.91 to 2.97 Å long, and changing most at 2.97) and −0.06 Å for Ca–Bi (3.30 Å long).", "With a least direct gap of only 1.15 eV in r²SCAN+rVV10, the Raman strengths are rough, and in our test a gap of 1.2 eV gave ZnO the wrong strongest line. They grow fast as a gap narrows, so any error in the gap shows in them, and a laser of 2.33 eV that is near the real gap, or above it, gives other strengths, by resonance.", "A separate calculation of its harmonic spectrum, by frozen waves, found no imaginary mode at its own wavevectors."]}, "run_times": {"this_property": ["r²SCAN+rVV10 finite-difference Γ-point phonons with their ground state (5 atoms, 196 k-points): 26 s on 16 vCPUs (AMD EPYC).", "r²SCAN DFPT permittivity and Born charges with their ground state (5 atoms, 196 k-points, further k-points of its own for the field's response): 2.6 min on 16 vCPUs (Intel Xeon).", "r²SCAN DFPT Raman tensors and χ⁽²⁾ with their ground state (5 atoms, 75 k-points, 486-point k-mesh for the density and further k-points of its own for the field's response): 2.3 min on 16 vCPUs (AMD EPYC).", "Together these used 85 vCPU-minutes."]}}